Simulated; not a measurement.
{"formula": "Nb2Cr3Ru", "space_group": "P6_3/mmc", "property": "Mössbauer parameters", "of": {"nucleus": "99Ru"}, "method": {"name": "r²SCAN", "program": "dft", "known_error": "In our tests its isomer shifts missed 11 measured ones by 0.06 mm/s on average, of a range of 1.9."}, "notes": ["The parameters are for atoms at rest. Velocities are for the γ ray of 89.4 keV. The coupling is eQVzz, for the excited level's tabulated quadrupole moment Q of +231 mb (Stone, IAEA, INDC(NDS)-0833, 2021).", "The hyperfine field rests on the calculated magnetic order, leaves out its orbital and dipolar parts, which can be as large, and isn't given as a value. In our tests on two oxides, with parallel spins, it was 0.9 and 2.9 times the measured one.", "The isomer shift is against Ru metal, from the density at the nucleus by a straight line that is fitted to the measured shifts of 11 sites. Four of those are complex ions, which we calculated in salts of our own choice. We haven't compared this nucleus's calculated couplings with measured ones.", "The gradients are those of the magnetic state, whose order, uneven filling of the orbitals or slight distortion can give a site a gradient or an asymmetry that the structure's symmetry forbids.", "The remaining notes are on the crystal's structure and ground state.", "r²SCAN puts the magnetic metals Cr, Fe and Co too low in energy beside many of their compounds, so one that has been made can seem unstable, most of all where that element is among its competing phases.", "r²SCAN can give a metal moments that are too large, or that the real one lacks, and can choose the wrong order."], "caution": "The crystal's structure or ground state is in some doubt; see the notes after the results.", "values": {"sites": {"Ru": {"isomer_shift_mm_per_s": 0.28, "quadrupole_coupling_mm_per_s": -0.24, "Vzz_1e21_V_per_m2": -3.09, "asymmetry": 0.8, "Vzz_axis": "at 54° to its shortest bond (to Cr)", "contact_hyperfine_field_T": null}}}, "structure": {"cell": {"a": 4.933, "c": 8.264}, "sites": [["Nb", "4f", "1/3", "2/3", 0.0615], ["Cr", "6h", 0.827, 0.654, 0.25], ["Ru", "2a", 0, 0, 0]], "relaxed_in": "r²SCAN", "starting_structure": "a calculated one from the Alexandria database"}, "ground_state": {"method": "r²SCAN", "program": "dft", "energy_above_hull_meV_per_atom": 180, "magnetic_order": "antiferromagnetic"}, "notes_on_the_results": {"notes": ["At Ru the calculation gives a contact hyperfine field of size 9.2 T.", "By Löwdin's projections, Ru's d orbitals hold 7.30 electrons, and dxy + dx²−y² − (dxz + dyz)/2 − dz² is −0.07, with z along the axis of Vzz. These counts move charge from anions to cations, so they compare only between sites with like neighbours, and to about 0.03 electron. A positive imbalance makes Vzz more positive, but uneven p orbitals, which aren't counted, often outweigh it.", "The remaining notes are on the crystal's structure and ground state.", "In its magnetic order, a distortion strains the crystal by up to 1.1% and shifts atoms by up to 0.05 Å, which is averaged out in the structure that is given."]}, "run_times": {"this_property": ["r²SCAN single point with electric field gradients, 2 runs (24 atoms, spin-polarised): 2.8 min (240 k-points) and 6.4 min (560 k-points) on 16 vCPUs (Intel Xeon).", "r²SCAN single point (24 atoms, 240 k-points, spin-polarised): 89 s on 16 vCPUs (AMD EPYC).", "Together these used 2.8 vCPU-hours."]}}